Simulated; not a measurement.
{"formula": "Mo2Rh3Zn", "space_group": "P4/mmm", "property": "plasma frequency and Fermi velocity", "method": {"name": "r²SCAN", "program": "The DFT code and BoltzTraP2 26.3.1", "known_error": "In our tests on 28 metals, its plasma frequencies missed the measured ones by 13% in the median and were mostly too high, most of all in the magnets Fe and FeSn, at 1.7 and 2.6 times the measured."}, "notes": ["BoltzTraP2 interpolated the bands from 546 irreducible k-points. The sums over the Fermi surface are at 300 K, without spin–orbit coupling. The plasma frequency is Drude's, unscreened. All electrons are taken to have one mean free path λ, which isn't calculated. Correlations that make electrons heavier are left out."], "values": {"plasma_frequency_eV": 6.35, "rms_fermi_velocity_1e5_m_per_s": 6.27, "resistivity_times_mean_free_path_1e-16_ohm_m2": 7.91, "lowest_plasma_frequency_eV": 5.69, "highest_plasma_frequency_eV": 6.66, "resistivity_times_mean_free_path_along_best_axis_1e-16_ohm_m2": 7.24, "resistivity_times_mean_free_path_along_worst_axis_1e-16_ohm_m2": 9.7}, "structure": {"cell": {"a": 2.775, "c": 10.999}, "sites": [["Mo", "2g", 0, 0, 0.1751], ["Rh", "1c", 0.5, 0.5, 0], ["Rh", "2h", 0.5, 0.5, 0.3407], ["Zn", "1b", 0, 0, 0.5]], "relaxed_in": "r²SCAN", "starting_structure": "a calculated one from the Alexandria database"}, "ground_state": {"method": "r²SCAN", "program": "dft", "energy_above_hull_meV_per_atom": 6, "magnetic_order": "none"}, "notes_on_the_results": {"notes": ["The plasma frequency is 6.66 eV in the ab plane and 5.69 along c, with a root mean square of 6.35. On their own k-mesh, these sums have 0.55 states per eV and atom at the Fermi level.", "The resistivity times λ is 7.24 × 10⁻¹⁶ Ω m² in the ab plane and 9.70 along c, with a harmonic mean of 7.91."]}, "run_times": {"this_property": ["r²SCAN single point with band energies, 4 runs (6 atoms, 512 k-points): from 11 s (bands at 98 k-points) to 15 s (bands at 225 k-points) on 4 vCPUs (AMD EPYC), summing to 51 s.", "r²SCAN single point with band energies (6 atoms, 512 k-points, bands at 546 k-points): 7 s on 16 vCPUs (AMD EPYC).", "BoltzTraP2, band interpolation and Boltzmann transport, 3 runs (6 atoms, 9 bands): from 10 s (98 irreducible k-points) to 15 s (225 irreducible k-points) on 4 vCPUs (AMD EPYC), summing to 38 s.", "Together these used 7.8 vCPU-minutes."]}}